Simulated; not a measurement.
{"material": "amorphous SiO₂/largely crystalline HfO₂ with an oxide layer of 75% Ge and 25% Y", "family": "dipole layers between amorphous silica and largely crystalline hafnia", "design": {"dopant": "Ge", "codopant": "Y", "share": 25}, "added_cations_1e14_per_cm2": {"Ge": 5.44, "Y": 1.81}, "method": "Learned potentials made this structure. NEP89 quenched the two films, and PET-MAD relaxed them, and then, with every mass set to 25 u, melted the middle of the stack at 5000 K, held it at 3200 K for 4.5 ps, cooled it to 1400 K in 9 ps and then to 100 K, and relaxed it. r²SCAN at 500 eV (PAW, Γ point, dipole correction) then relaxed it for up to 12 steps, towards 0.12 eV/Å. Atoms tagged 0 stayed where the potentials put them, and those tagged 2 moved as one body. The undoped stacks' and crystalline oxides' values were calculated beforehand in the DFT code, with the same PAW files. A threshold shift is the vacuum step of a blank, which is the same stack with a layer of HfO₂, less this stack's.", "check_against_measurements": "This method missed its check: for six elements, differences between mean shifts were 0.32 V off, where 0.25 was allowed and predicting no change gives 0.44. That supports a large change's direction, and not its size. The other quantities are unchecked. No measured shift was compared for Ge. Measured with Y alone, in other stacks: −0.14 V for 0.1 nm of its oxide, and −0.22 V for 0.7 nm (Zheng et al., IEEE Transactions on Electron Devices, 2022).", "limits": "There is no silicon channel, gate metal or fixed charge, and the layer was put at the interface by hand. The potentials have no explicit long-range electrostatics. PET-MAD's energies favour large dipoles more than r²SCAN's do, so it probably exaggerates differences between layers. The slab's free faces can set its gap. The melt's height is fixed by an assumed volume for each oxide, which the added thickness mostly repeats.", "note": "This is one small glass. Its step scatters from glass to glass by 0.6 to 1.2 V, depending on the layer, so only the mean of many is a prediction. A state's shares are as the DFT code divides it among the atoms, and another division would give other shares.", "zero_of_the_shifts": "The blank only adds HfO₂ to HfO₂, which should shift nothing, yet its vacuum step lies 0.26 ± 0.05 V from that of the stack with no layer, for an unknown cause. So the zero of these shifts is unsure by about that much, and those from the blank were mostly more negative than the measured ones. This layer's mean shift is negative from the blank and positive from the stack with no layer, so the calculation doesn't show which way it moves a threshold.", "threshold_shift_of_all_cells_V": {"mean": -0.084, "standard_error": 0.071, "cells": 126, "mean_from_the_stack_with_no_layer": 0.177}, "r2SCAN": {"vacuum_step_hafnia_less_silica_eV": -1.691, "slab_gap_eV": 4.033, "highest_filled_state_shares": {"O": 0.96, "Si": 0.0, "Hf": 0.0, "Y": 0.01, "Ge": 0.02}, "lowest_empty_state_shares": {"O": 0.42, "Si": 0.0, "Hf": 0.55, "Y": 0.0, "Ge": 0.02}, "threshold_shift_V": -0.15, "largest_force_left_eV_per_angstrom": 1.145, "dopants": {"Ge": {"effective_coordination_number": 4.36, "oxygen_bond_angstrom": 1.784, "share_of_its_oxygens_on_Si": 0.24, "share_of_its_oxygens_on_Hf": 0.48}, "Y": {"effective_coordination_number": 5.45, "oxygen_bond_angstrom": 2.242, "share_of_its_oxygens_on_Si": 0.25, "share_of_its_oxygens_on_Hf": 0.58}}, "Si_O_Si_bridges": 44, "oxygens_on_one_Si": 8, "O_O_bonds": 0}, "structure_from_the_learned_potentials": {"cell_angstrom": [10.5, 10.5, 29.0], "elements": "O Si O Si O O Si Si O Si O Si O O O O Si O O O O Si Si O O O Si O O O O O Si O O O O Si O O O O Si O O Si Si Si O O O Si O O Si O O O O O O Si Si O O O O O Si Si Si Si O Hf O O Hf O O O Hf Hf O O O Hf O Hf O Hf O O Hf O O O O Hf O O O O O Hf Hf O O Hf Hf O O Hf Hf O Hf O O Hf O O O O O O O O Hf O Hf O Hf O O O O O O Hf O O O Hf Hf Hf O O O Y Ge Ge Y Ge O O Ge O Ge O O Ge O O O O O O O", "tags": "00111000011111000101011110011001010101110110101111110011011000000000001111222222211212111121222212111111212122222222212111122221112212121111211111111111111111111111111", "positions_angstrom": [[10.264, 2.8, 5.369], [2.263, 7.018, 6.914], [4.172, 2.548, 19.981], [7.255, 9.478, 12.082], [3.805, 7.204, 10.931], [3.798, 2.827, 8.159], [10.419, 5.594, 7.409], [8.931, 3.667, 5.878], [3.517, 6.931, 5.911], [4.566, 8.501, 11.512], [5.425, 1.673, 9.934], [3.98, 2.367, 9.694], [7.517, 4.039, 10.905], [3.838, 9.018, 12.874], [2.628, 7.058, 8.494], [5.298, 7.05, 7.734], [6.586, 6.3, 8.327], [6.188, 2.336, 14.258], [7.691, 7.498, 8.392], [8.743, 6.465, 10.536], [1.378, 5.684, 6.73], [7.421, 1.428, 13.711], [2.891, 10.174, 13.549], [9.231, 2.467, 9.913], [0.639, 0.161, 10.888], [4.754, 1.205, 6.217], [3.985, 2.627, 6.554], [7.104, 10.293, 10.658], [0.322, 7.335, 16.19], [5.816, 10.239, 8.188], [1.142, 0.468, 5.999], [1.558, 9.617, 14.196], [9.658, 3.0, 8.439], [2.563, 0.907, 12.525], [2.437, 2.69, 6.006], [1.285, 2.778, 11.053], [10.167, 6.987, 8.186], [7.418, 5.638, 11.061], [3.694, 3.582, 10.756], [8.66, 9.023, 12.625], [7.506, 3.908, 5.092], [1.428, 8.185, 10.455], [5.764, 0.086, 9.776], [3.308, 9.922, 7.309], [8.158, 1.96, 12.373], [5.055, 7.336, 6.147], [0.552, 9.418, 9.85], [9.04, 7.454, 9.275], [6.301, 5.94, 9.893], [8.527, 1.174, 14.846], [9.518, 8.908, 9.761], [2.222, 4.108, 11.283], [1.452, 8.335, 6.406], [1.031, 9.946, 8.406], [2.429, 6.958, 10.088], [2.888, 1.191, 9.919], [5.306, 8.948, 5.924], [1.889, 5.462, 10.43], [4.573, 9.662, 10.391], [5.923, 6.235, 5.282], [10.247, 4.506, 8.591], [1.723, 9.815, 6.984], [6.281, 4.722, 5.853], [6.855, 5.044, 7.342], [4.933, 3.802, 5.925], [8.547, 2.899, 7.261], [9.44, 5.187, 6.188], [0.447, 2.175, 7.854], [0.943, 2.064, 6.285], [4.836, 10.209, 6.882], [1.812, 1.244, 11.12], [8.744, 3.101, 11.354], [2.974, 5.367, 18.079], [0.582, 8.846, 17.471], [0.597, 6.378, 23.845], [0.592, 8.82, 23.906], [9.347, 2.432, 23.484], [2.343, 6.427, 21.886], [4.093, 6.377, 23.843], [2.344, 1.18, 21.902], [2.343, 7.673, 23.475], [4.06, 3.83, 18.328], [2.047, 8.031, 18.649], [9.343, 9.152, 22.093], [7.072, 9.379, 16.412], [5.846, 2.432, 23.484], [3.912, 10.396, 20.302], [5.678, 1.142, 19.717], [0.65, 1.866, 16.411], [2.503, 6.385, 19.661], [5.84, 6.431, 21.885], [4.128, 3.263, 16.238], [0.596, 5.014, 22.368], [2.344, 3.898, 22.087], [7.595, 8.82, 23.908], [0.594, 3.576, 23.903], [7.717, 10.441, 20.237], [9.344, 7.676, 23.477], [7.337, 2.409, 19.655], [4.367, 7.602, 19.511], [9.909, 3.118, 19.155], [8.84, 5.613, 17.755], [9.06, 2.952, 16.865], [9.232, 6.478, 19.615], [4.094, 10.266, 22.384], [0.58, 0.493, 20.181], [9.347, 6.428, 21.889], [5.55, 9.248, 15.185], [7.595, 10.268, 22.387], [5.846, 3.902, 22.089], [7.595, 1.134, 23.861], [2.345, 2.43, 23.484], [0.594, 10.266, 22.385], [9.348, 3.898, 22.085], [7.598, 5.014, 22.366], [0.598, 1.133, 23.861], [4.092, 8.818, 23.904], [9.233, 1.341, 19.86], [4.095, 1.132, 23.86], [1.948, 4.479, 12.842], [4.117, 5.153, 20.301], [4.252, 8.808, 16.575], [2.05, 2.778, 18.33], [5.845, 9.156, 22.097], [7.598, 3.577, 23.899], [5.845, 1.184, 21.902], [5.843, 7.674, 23.475], [6.657, 10.477, 13.352], [7.683, 9.316, 18.307], [7.735, 5.156, 20.183], [4.094, 5.014, 22.368], [2.343, 9.153, 22.093], [6.487, 2.65, 17.16], [9.345, 1.179, 21.903], [5.878, 4.865, 18.34], [7.592, 6.38, 23.839], [2.015, 10.381, 17.94], [2.464, 1.242, 19.672], [0.569, 5.746, 20.101], [9.646, 8.334, 18.729], [4.093, 3.575, 23.9], [7.746, 3.816, 18.26], [3.846, 9.255, 18.409], [5.844, 6.296, 19.786], [7.351, 7.575, 19.336], [6.128, 8.291, 11.92], [8.589, 6.726, 15.135], [10.163, 8.471, 14.107], [0.349, 3.255, 17.593], [7.084, 6.206, 14.369], [2.856, 1.314, 16.343], [0.283, 5.05, 13.206], [0.268, 6.746, 13.053], [0.675, 4.87, 17.128], [5.821, 3.29, 15.673], [9.775, 4.07, 12.128], [9.467, 1.147, 16.316], [10.103, 9.95, 16.078], [7.178, 5.872, 12.65], [9.93, 5.766, 16.149], [5.915, 7.471, 14.545], [3.926, 0.238, 14.72], [5.835, 9.864, 18.722], [4.152, 1.036, 18.077], [6.522, 4.858, 15.357], [10.182, 4.615, 14.796], [8.918, 0.537, 17.986]]}, "structure_after_r2SCAN": {"cell_angstrom": [10.5, 10.5, 29.0], "elements": "O Si O Si O O Si Si O Si O Si O O O O Si O O O O Si Si O O O Si O O O O O Si O O O O Si O O O O Si O O Si Si Si O O O Si O O Si O O O O O O Si Si O O O O O Si Si Si Si O Hf O O Hf O O O Hf Hf O O O Hf O Hf O Hf O O Hf O O O O Hf O O O O O Hf Hf O O Hf Hf O O Hf Hf O Hf O O Hf O O O O O O O O Hf O Hf O Hf O O O O O O Hf O O O Hf Hf Hf O O O Y Ge Ge Y Ge O O Ge O Ge O O Ge O O O O O O O", "tags": "00111000011111000101011110011001010101110110101111110011011000000000001111222222211212111121222212111111212122222222212111122221112212121111211111111111111111111111111", "positions_angstrom": [[10.264, 2.8, 5.369], [2.263, 7.018, 6.914], [3.876, 2.855, 19.432], [7.249, 9.505, 11.971], [3.808, 7.205, 10.92], [3.798, 2.827, 8.159], [10.419, 5.594, 7.409], [8.931, 3.667, 5.878], [3.517, 6.931, 5.911], [4.623, 8.481, 11.441], [5.396, 1.686, 9.963], [3.964, 2.382, 9.689], [7.567, 4.032, 10.769], [3.995, 9.064, 12.835], [2.628, 7.058, 8.494], [5.298, 7.05, 7.734], [6.586, 6.3, 8.327], [5.864, 2.414, 13.839], [7.691, 7.498, 8.392], [8.696, 6.472, 10.529], [1.378, 5.684, 6.73], [7.17, 1.5, 13.513], [2.934, 10.2, 13.379], [9.247, 2.394, 9.877], [0.629, 0.168, 10.861], [4.754, 1.205, 6.217], [3.985, 2.627, 6.554], [7.106, 10.311, 10.562], [0.077, 7.644, 15.978], [5.816, 10.239, 8.188], [1.142, 0.468, 5.999], [1.597, 9.519, 13.82], [9.658, 3.0, 8.439], [2.607, 0.968, 12.402], [2.437, 2.69, 6.006], [1.261, 2.801, 10.967], [10.167, 6.987, 8.186], [7.379, 5.607, 10.996], [3.669, 3.588, 10.758], [8.666, 9.112, 12.482], [7.506, 3.908, 5.092], [1.435, 8.202, 10.456], [5.743, 0.115, 9.749], [3.308, 9.922, 7.309], [8.082, 1.896, 12.24], [5.055, 7.336, 6.147], [0.54, 9.415, 9.836], [9.037, 7.446, 9.267], [6.253, 5.929, 9.872], [8.034, 1.577, 14.867], [9.513, 8.904, 9.738], [2.195, 4.112, 11.263], [1.452, 8.335, 6.406], [1.031, 9.946, 8.406], [2.427, 6.967, 10.084], [2.864, 1.2, 9.833], [5.306, 8.948, 5.924], [1.872, 5.486, 10.449], [4.568, 9.674, 10.368], [5.923, 6.235, 5.282], [10.247, 4.506, 8.591], [1.723, 9.815, 6.984], [6.281, 4.722, 5.853], [6.855, 5.044, 7.342], [4.933, 3.802, 5.925], [8.547, 2.899, 7.261], [9.44, 5.187, 6.188], [0.447, 2.175, 7.854], [0.943, 2.064, 6.285], [4.836, 10.209, 6.882], [1.786, 1.272, 11.021], [8.719, 3.042, 11.277], [2.746, 5.788, 17.515], [0.21, 9.29, 17.199], [0.247, 6.643, 23.303], [0.242, 9.085, 23.364], [8.997, 2.697, 22.942], [1.993, 6.692, 21.344], [3.743, 6.642, 23.301], [1.994, 1.445, 21.36], [1.993, 7.938, 22.933], [3.749, 4.195, 17.811], [1.702, 8.411, 18.231], [8.994, 9.417, 21.551], [6.916, 9.533, 16.048], [5.496, 2.697, 22.942], [3.521, 10.755, 19.775], [5.347, 1.492, 19.114], [0.422, 2.236, 15.868], [2.135, 6.695, 19.119], [5.491, 6.696, 21.344], [3.947, 3.58, 15.689], [0.246, 5.28, 21.826], [1.994, 4.163, 21.545], [7.245, 9.085, 23.366], [0.245, 3.842, 23.361], [7.476, 10.72, 19.695], [8.994, 7.941, 22.935], [7.178, 2.729, 19.227], [3.984, 7.922, 19.116], [10.474, 2.954, 18.939], [8.553, 5.814, 17.366], [8.952, 2.999, 16.972], [8.901, 6.73, 19.199], [3.744, 10.532, 21.842], [0.237, 0.496, 19.716], [8.997, 6.693, 21.347], [5.383, 9.208, 14.908], [7.246, 10.533, 21.845], [5.496, 4.168, 21.547], [7.246, 1.4, 23.319], [1.995, 2.695, 22.942], [0.244, 10.532, 21.843], [8.998, 4.163, 21.543], [7.248, 5.279, 21.824], [0.248, 1.398, 23.319], [3.742, 9.083, 23.363], [9.016, 1.62, 19.319], [3.746, 1.397, 23.318], [1.891, 4.418, 12.834], [3.742, 5.41, 19.747], [4.117, 8.803, 16.328], [1.985, 3.093, 17.587], [5.496, 9.421, 21.555], [7.248, 3.842, 23.357], [5.495, 1.449, 21.36], [5.494, 7.939, 22.933], [6.57, 10.473, 13.211], [7.386, 9.536, 17.991], [7.35, 5.402, 19.675], [3.744, 5.279, 21.826], [1.993, 9.418, 21.552], [6.153, 2.678, 16.896], [8.995, 1.444, 21.361], [5.556, 5.194, 17.788], [7.243, 6.645, 23.297], [1.682, 10.782, 17.5], [2.037, 1.626, 19.163], [0.232, 5.951, 19.614], [9.31, 8.522, 18.388], [3.744, 3.84, 23.358], [7.371, 4.139, 17.787], [3.508, 9.592, 17.967], [5.439, 6.595, 19.262], [6.987, 7.81, 18.89], [6.185, 8.255, 11.821], [8.467, 6.913, 14.848], [10.179, 8.515, 13.863], [0.236, 3.482, 17.242], [6.99, 6.198, 14.248], [2.634, 1.637, 15.813], [0.228, 5.042, 13.102], [0.225, 6.718, 12.863], [0.408, 5.158, 16.95], [5.641, 3.318, 15.329], [9.737, 3.975, 12.097], [9.387, 1.33, 15.933], [10.048, 10.247, 15.47], [7.039, 5.759, 12.57], [9.739, 6.046, 15.904], [5.693, 7.309, 14.484], [3.887, 0.307, 14.566], [5.52, 10.139, 18.302], [3.87, 1.285, 17.525], [6.812, 4.697, 15.27], [9.996, 4.76, 14.666], [8.999, 0.498, 17.54]]}, "run_times": ["melt and quench of 2 cells with the learned potential PET-MAD, 64 runs (167 atoms): 2,322 to 6,673 s each on 4 vCPUs (AMD EPYC, Intel Xeon).", "r²SCAN relaxation, 127 runs (167 atoms): 107 to 737 s each on 16 vCPUs (AMD EPYC, Intel Xeon).", "HSE06 single point, 4 runs (167 atoms): 471 to 529 s each on 16 vCPUs (AMD EPYC)."]}